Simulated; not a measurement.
{"material": "amorphous MgO on Ge", "family": "amorphous insulators on silicon, germanium and other cubic channels", "design": {"channel": "Ge", "host": "Mg", "guest": null, "share": 0.3, "nitrogen": 0}, "what": "one periodic stack of amorphous MgO and Ge(001), with two interfaces", "formula": "Mg80Ge88O96", "method": "A stack is periodic, with two abrupt interfaces on Ge(001), and has no native oxide, interlayer, hydrogen or fixed charge. The insulator has just enough extra anions to take the electrons of the faces' cut bonds. The insulator was melted and quenched between the faces by the learned potential PET-MAD, with every mass set to 25 u, under restraints that keep the channel whole, its back bonds free of anions, the anions apart and the film unpolarised. Then r²SCAN relaxed it for up to about eight steps at one k-point, with the channel's inner planes held, and lined up the two sides by the potentials at their atoms. The insulator's edges are medians over 6 cells of the glass alone, which PET-MAD quenched and r²SCAN relaxed. They are from PBE0 with 1/ε∞ of exact exchange, in one snapshot of PET-MAD's zero-point and 300 K vibrations. The channel's edges are HSE06's at r²SCAN's lattice, with the valence edge raised as spin–orbit coupling raises r²SCAN's. The code is our DFT code, but for the channel's lattice and spin–orbit shift and the glass's ε∞, which are VASP's.", "check_against_measurements": {"summary": "This method failed its check, against internal photoemission from one group on 12 channels and photoemission from seven groups on silicon. Between channels, a change in the insulator's conduction edge over the channel's valence edge was 0.68 eV off (root mean square), where 0.5 was allowed and predicting no change gives 0.70. A change of insulator was 0.69 eV off for electrons, against 0.64, and 0.87 for holes, against 0.92. Without silica, both were about twice as far off as predicting no change. Against internal photoemission, the conduction edges of insulators other than silica lay 0.5 eV too low on silicon, on average, and 0.5 eV too high on germanium. Barriers for holes were 0.7 eV too high on average, and Al₂O₃'s and HfO₂'s on silicon 0.9 to 2.3 eV too high. Nine of the alloy channels weren't compared, SiGe among them. The channel's gap, which the barrier for electrons subtracts, is unchecked, as are the density, the permittivity and the bonds.", "properties": {}}, "caveats": ["The potential feels no long-range field, and it sets where the ions near the interface end up, and so the interface's dipole. Melting eight pairs again in r²SCAN moved their mean barriers by up to 0.7 eV, and the standard errors leave that out.", "A stack has a gap if r²SCAN gives it over 0.3 eV at its one k-point. The others are averaged in, and the mean is unsound if they are the majority.", "By our own rule, a cell is partly crystallised if its cations' strongest Bragg peak is over half a perfect crystal's. Glassy ones have 0.15 to 0.4 of it, and some lie between.", "The hybrid's gaps of these glasses can miss those of real films by about 2 eV either way. Silica's is 9.9 eV against a measured 8.9 (Afanas'ev and Stesmans, 2000)."], "this_stack": {"electron_barrier_ev": 2.962, "hole_barrier_ev": 2.08, "r2scan_gap_at_one_k_point_ev": 0.664}, "mean_of_all_stacks": {"electron_barrier_ev": 2.415, "hole_barrier_ev": 2.627, "percent_with_a_gap": 100.0}, "partly_crystallised": false, "strongest_bragg_peak_of_the_cations": 0.162, "mean_atom_of_the_channel_faces": {"bonds_to_insulator_anions": 2.0, "bonds_to_insulator_cations": 0.375, "bonds_along_the_face": 0.0, "share_with_under_four_bonds": 0.0}, "largest_force_left_ev_angstrom": 0.296, "quench_ps": 14.1, "structure_from_learned_potential": {"lattice_angstrom": [[11.361, 0.0, 0.0], [0.0, 11.361, 0.0], [0.0, 0.0, 32.892]], "sites_fractional": [["Ge", 0.04, 0.0433, 0.4287], ["Ge", 0.244, 0.2548, 0.4331], ["Ge", 0.0073, 0.5042, 0.4195], ["Ge", 0.2103, 0.7241, 0.4303], ["Ge", 0.5285, 0.9972, 0.4371], ["Ge", 0.8015, 0.2796, 0.4354], ["Ge", 0.5331, 0.544, 0.4387], ["Ge", 0.7535, 0.7377, 0.4295], ["Ge", 0.1423, 0.3791, 0.3834], ["Ge", 0.3886, 0.127, 0.3953], ["Ge", 0.1286, 0.8813, 0.3859], ["Ge", 0.3808, 0.6308, 0.3927], ["Ge", 0.632, 0.3817, 0.3977], ["Ge", 0.8823, 0.1328, 0.3873], ["Ge", 0.6302, 0.871, 0.3883], ["Ge", 0.8739, 0.627, 0.3826], ["Ge", 0.0059, 0.2547, 0.344], ["Ge", 0.262, 0.0072, 0.3468], ["Ge", 0.0013, 0.7568, 0.3437], ["Ge", 0.2629, 0.5099, 0.3448], ["Ge", 0.5054, 0.2554, 0.3501], ["Ge", 0.7531, 0.0023, 0.3464], ["Ge", 0.4996, 0.7533, 0.346], ["Ge", 0.7458, 0.4954, 0.3458], ["Ge", 0.125, 0.125, 0.3022], ["Ge", 0.375, 0.375, 0.3022], ["Ge", 0.125, 0.625, 0.3022], ["Ge", 0.375, 0.875, 0.3022], ["Ge", 0.625, 0.125, 0.3022], ["Ge", 0.875, 0.375, 0.3022], ["Ge", 0.625, 0.625, 0.3022], ["Ge", 0.875, 0.875, 0.3022], ["Ge", 0.0, 0.0, 0.2591], ["Ge", 0.25, 0.25, 0.2591], ["Ge", 0.0, 0.5, 0.2591], ["Ge", 0.25, 0.75, 0.2591], ["Ge", 0.5, 0.0, 0.2591], ["Ge", 0.75, 0.25, 0.2591], ["Ge", 0.5, 0.5, 0.2591], ["Ge", 0.75, 0.75, 0.2591], ["Ge", 0.125, 0.375, 0.2159], ["Ge", 0.375, 0.125, 0.2159], ["Ge", 0.125, 0.875, 0.2159], ["Ge", 0.375, 0.625, 0.2159], ["Ge", 0.625, 0.375, 0.2159], ["Ge", 0.875, 0.125, 0.2159], ["Ge", 0.625, 0.875, 0.2159], ["Ge", 0.875, 0.625, 0.2159], ["Ge", 0.0, 0.25, 0.1727], ["Ge", 0.25, 0.0, 0.1727], ["Ge", 0.0, 0.75, 0.1727], ["Ge", 0.25, 0.5, 0.1727], ["Ge", 0.5, 0.25, 0.1727], ["Ge", 0.75, 0.0, 0.1727], ["Ge", 0.5, 0.75, 0.1727], ["Ge", 0.75, 0.5, 0.1727], ["Ge", 0.125, 0.125, 0.1295], ["Ge", 0.375, 0.375, 0.1295], ["Ge", 0.125, 0.625, 0.1295], ["Ge", 0.375, 0.875, 0.1295], ["Ge", 0.625, 0.125, 0.1295], ["Ge", 0.875, 0.375, 0.1295], ["Ge", 0.625, 0.625, 0.1295], ["Ge", 0.875, 0.875, 0.1295], ["Ge", 0.9993, 0.9997, 0.0896], ["Ge", 0.2429, 0.2581, 0.0846], ["Ge", 0.9992, 0.5009, 0.0844], ["Ge", 0.2519, 0.7491, 0.0865], ["Ge", 0.4947, 0.0061, 0.0834], ["Ge", 0.7425, 0.2554, 0.0856], ["Ge", 0.4994, 0.4996, 0.0862], ["Ge", 0.7467, 0.7536, 0.0853], ["Ge", 0.1163, 0.3782, 0.0373], ["Ge", 0.369, 0.1402, 0.0401], ["Ge", 0.1288, 0.8831, 0.0475], ["Ge", 0.3701, 0.618, 0.0433], ["Ge", 0.6213, 0.3824, 0.0397], ["Ge", 0.8678, 0.1187, 0.0493], ["Ge", 0.6174, 0.8759, 0.0407], ["Ge", 0.8753, 0.6285, 0.0423], ["Ge", 0.9794, 0.2363, 0.0033], ["Ge", 0.2113, 0.0364, 0.0028], ["Ge", 0.0048, 0.7648, 0.0039], ["Ge", 0.2635, 0.4887, 0.9939], ["Ge", 0.4817, 0.2759, 0.9949], ["Ge", 0.7755, 0.9775, 0.003], ["Ge", 0.4982, 0.7363, 0.0002], ["Ge", 0.7262, 0.5345, 0.9981], ["O", 0.3043, 0.4587, 0.8623], ["O", 0.0897, 0.6142, 0.4518], ["Mg", 0.6496, 0.2337, 0.8524], ["Mg", 0.9794, 0.305, 0.4989], ["O", 0.4313, 0.791, 0.643], ["Mg", 0.0449, 0.0541, 0.5393], ["Mg", 0.15, 0.3757, 0.6723], ["O", 0.9994, 0.9876, 0.477], ["Mg", 0.303, 0.2607, 0.7474], ["Mg", 0.6143, 0.5901, 0.5266], ["O", 0.1124, 0.1741, 0.4479], ["Mg", 0.697, 0.9803, 0.7927], ["O", 0.2765, 0.0054, 0.6416], ["O", 0.1148, 0.9558, 0.8243], ["Mg", 0.9429, 0.2545, 0.6942], ["O", 0.7563, 0.7822, 0.9074], ["O", 0.5734, 0.9383, 0.5729], ["Mg", 0.3765, 0.4682, 0.9164], ["Mg", 0.9125, 0.9746, 0.7228], ["O", 0.6862, 0.1532, 0.8021], ["O", 0.6265, 0.8165, 0.7763], ["Mg", 0.2253, 0.1422, 0.6727], ["O", 0.6498, 0.034, 0.4693], ["Mg", 0.5901, 0.725, 0.8262], ["Mg", 0.1799, 0.8224, 0.7851], ["O", 0.2824, 0.3216, 0.4793], ["O", 0.0192, 0.453, 0.9064], ["O", 0.09, 0.1323, 0.9843], ["Mg", 0.3025, 0.5531, 0.8124], ["Mg", 0.4344, 0.9518, 0.6652], ["O", 0.8255, 0.1709, 0.658], ["O", 0.4527, 0.6342, 0.7172], ["Mg", 0.3701, 0.9126, 0.8476], ["Mg", 0.0298, 0.5909, 0.8179], ["Mg", 0.6942, 0.7069, 0.6031], ["Mg", 0.4286, 0.7255, 0.8977], ["O", 0.4801, 0.1575, 0.5447], ["O", 0.4842, 0.9198, 0.7203], ["O", 0.9783, 0.4479, 0.5304], ["O", 0.8005, 0.9181, 0.8379], ["O", 0.1197, 0.4546, 0.6187], ["Mg", 0.8754, 0.8917, 0.93], ["Mg", 0.5086, 0.5272, 0.7639], ["O", 0.67, 0.8154, 0.6637], ["Mg", 0.843, 0.5235, 0.6506], ["O", 0.7648, 0.0189, 0.9518], ["Mg", 0.9149, 0.4598, 0.7437], ["Mg", 0.8198, 0.1587, 0.5403], ["O", 0.379, 0.3862, 0.9728], ["Mg", 0.1161, 0.8971, 0.6416], ["Mg", 0.6685, 0.6335, 0.9201], ["O", 0.0039, 0.9629, 0.8999], ["Mg", 0.3769, 0.2227, 0.8269], ["O", 0.9818, 0.2133, 0.5497], ["O", 0.6283, 0.0909, 0.8875], ["Mg", 0.0597, 0.2854, 0.7835], ["O", 0.8302, 0.2091, 0.4823], ["O", 0.7425, 0.6375, 0.8275], ["Mg", 0.8421, 0.7504, 0.8562], ["O", 0.8458, 0.9816, 0.5371], ["O", 0.7711, 0.5137, 0.9478], ["Mg", 0.1031, 0.0868, 0.9257], ["Mg", 0.4558, 0.7818, 0.7563], ["Mg", 0.3111, 0.6809, 0.6559], ["Mg", 0.3576, 0.4889, 0.6972], ["O", 0.8909, 0.8683, 0.9892], ["O", 0.3138, 0.8563, 0.5576], ["O", 0.8771, 0.2635, 0.9649], ["O", 0.8206, 0.8236, 0.6033], ["O", 0.4392, 0.948, 0.4772], ["Mg", 0.2481, 0.8126, 0.9456], ["Mg", 0.169, 0.522, 0.7466], ["O", 0.7842, 0.3002, 0.8851], ["Mg", 0.6826, 0.4464, 0.7012], ["O", 0.0102, 0.7011, 0.8658], ["O", 0.3504, 0.0788, 0.8611], ["Mg", 0.5859, 0.2556, 0.768], ["O", 0.1757, 0.6463, 0.7895], ["O", 0.2006, 0.5688, 0.6905], ["O", 0.8522, 0.4117, 0.6045], ["Mg", 0.0081, 0.3585, 0.5864], ["Mg", 0.2767, 0.4765, 0.5934], ["Mg", 0.4818, 0.265, 0.6656], ["O", 0.0542, 0.4192, 0.8233], ["O", 0.5131, 0.5722, 0.8989], ["O", 0.2111, 0.2148, 0.7983], ["O", 0.8465, 0.8135, 0.4634], ["O", 0.2709, 0.7996, 0.8864], ["Mg", 0.9144, 0.3216, 0.8446], ["Mg", 0.5458, 0.0153, 0.521], ["O", 0.7721, 0.6483, 0.5481], ["O", 0.5805, 0.3997, 0.8025], ["Mg", 0.9719, 0.0877, 0.6345], ["O", 0.4721, 0.5353, 0.4868], ["O", 0.0804, 0.7424, 0.9571], ["Mg", 0.8783, 0.7835, 0.5518], ["Mg", 0.1459, 0.3762, 0.8733], ["O", 0.6017, 0.2948, 0.7088], ["O", 0.847, 0.4049, 0.6932], ["Mg", 0.8744, 0.3923, 0.9258], ["Mg", 0.3233, 0.216, 0.5294], ["O", 0.9403, 0.6575, 0.6696], ["O", 0.0351, 0.7418, 0.5335], ["O", 0.4163, 0.7748, 0.9571], ["O", 0.8299, 0.8158, 0.7266], ["Mg", 0.8398, 0.1808, 0.7779], ["O", 0.1999, 0.8126, 0.4735], ["Mg", 0.6647, 0.925, 0.8834], ["Mg", 0.3324, 0.4698, 0.5115], ["Mg", 0.7668, 0.6966, 0.765], ["Mg", 0.7221, 0.1772, 0.9299], ["Mg", 0.7298, 0.4807, 0.7998], ["Mg", 0.2912, 0.9274, 0.5048], ["O", 0.3854, 0.5282, 0.6374], ["O", 0.2422, 0.555, 0.9458], ["O", 0.3644, 0.3677, 0.5571], ["O", 0.2241, 0.0741, 0.5292], ["O", 0.3432, 0.8797, 0.7889], ["O", 0.5437, 0.6527, 0.5769], ["Mg", 0.8156, 0.9823, 0.48], ["Mg", 0.9466, 0.0125, 0.8444], ["O", 0.7419, 0.0366, 0.7344], ["O", 0.9364, 0.6159, 0.7668], ["O", 0.5232, 0.8365, 0.8658], ["O", 0.3161, 0.3075, 0.6842], ["Mg", 0.3874, 0.0226, 0.7545], ["O", 0.4858, 0.2936, 0.8688], ["O", 0.846, 0.3576, 0.7868], ["Mg", 0.0218, 0.8134, 0.4811], ["O", 0.6166, 0.6444, 0.9808], ["Mg", 0.5521, 0.1047, 0.5976], ["O", 0.232, 0.9821, 0.9536], ["O", 0.0739, 0.9957, 0.5935], ["O", 0.9221, 0.3907, 0.4463], ["Mg", 0.5366, 0.3191, 0.5574], ["Mg", 0.1783, 0.113, 0.8445], ["O", 0.9621, 0.1682, 0.8222], ["Mg", 0.6805, 0.1349, 0.6897], ["Mg", 0.5417, 0.5052, 0.6129], ["Mg", 0.9819, 0.7366, 0.7266], ["O", 0.9749, 0.1402, 0.7407], ["O", 0.548, 0.2078, 0.9537], ["Mg", 0.0755, 0.6075, 0.9163], ["O", 0.569, 0.3281, 0.6173], ["O", 0.4386, 0.1792, 0.7735], ["Mg", 0.0868, 0.6073, 0.6467], ["O", 0.2296, 0.5749, 0.5428], ["O", 0.7151, 0.1421, 0.5836], ["O", 0.5312, 0.0997, 0.6558], ["Mg", 0.2454, 0.9992, 0.5841], ["O", 0.1723, 0.7389, 0.6244], ["O", 0.6671, 0.5642, 0.6502], ["Mg", 0.5537, 0.6964, 0.6731], ["O", 0.2508, 0.0939, 0.7274], ["O", 0.0724, 0.3816, 0.7303], ["O", 0.069, 0.8806, 0.7444], ["O", 0.4608, 0.6208, 0.8112], ["Mg", 0.1923, 0.7372, 0.5648], ["O", 0.657, 0.4251, 0.5386], ["Mg", 0.4612, 0.8045, 0.585], ["Mg", 0.0738, 0.5797, 0.5186], ["Mg", 0.108, 0.8444, 0.8715], ["Mg", 0.6615, 0.8852, 0.7183], ["Mg", 0.8148, 0.4829, 0.5519], ["Mg", 0.117, 0.047, 0.76], ["Mg", 0.7421, 0.9648, 0.5864], ["Mg", 0.7449, 0.2815, 0.6197], ["O", 0.0761, 0.2212, 0.6551], ["Mg", 0.4947, 0.4612, 0.8495], ["O", 0.3313, 0.4482, 0.7586], ["O", 0.6517, 0.6424, 0.4563], ["O", 0.9673, 0.9423, 0.6672], ["O", 0.6814, 0.5517, 0.7473], ["Mg", 0.8455, 0.8114, 0.6622], ["O", 0.1384, 0.2117, 0.8901], ["Mg", 0.4694, 0.1467, 0.9002]]}, "structure_after_r2scan": {"lattice_angstrom": [[11.361, 0.0, 0.0], [0.0, 11.361, 0.0], [0.0, 0.0, 32.892]], "sites_fractional": [["Ge", 0.033, 0.029, 0.4273], ["Ge", 0.2394, 0.2421, 0.4322], ["Ge", 0.0078, 0.4985, 0.4179], ["Ge", 0.2066, 0.7173, 0.4311], ["Ge", 0.5223, 0.9848, 0.4384], ["Ge", 0.8003, 0.28, 0.4326], ["Ge", 0.5277, 0.5345, 0.4385], ["Ge", 0.7482, 0.7256, 0.4289], ["Ge", 0.1424, 0.3719, 0.3832], ["Ge", 0.3903, 0.1213, 0.3959], ["Ge", 0.1278, 0.8726, 0.3856], ["Ge", 0.3775, 0.6243, 0.3933], ["Ge", 0.631, 0.3803, 0.3964], ["Ge", 0.8809, 0.1285, 0.387], ["Ge", 0.6278, 0.8653, 0.3888], ["Ge", 0.8731, 0.6217, 0.382], ["Ge", 0.0037, 0.2518, 0.3435], ["Ge", 0.2607, 0.0035, 0.3469], ["Ge", 0.9988, 0.7538, 0.3431], ["Ge", 0.2598, 0.5061, 0.3442], ["Ge", 0.5036, 0.2521, 0.3493], ["Ge", 0.7496, 0.9997, 0.3461], ["Ge", 0.4964, 0.7496, 0.3458], ["Ge", 0.744, 0.4938, 0.3445], ["Ge", 0.125, 0.125, 0.3022], ["Ge", 0.375, 0.375, 0.3022], ["Ge", 0.125, 0.625, 0.3022], ["Ge", 0.375, 0.875, 0.3022], ["Ge", 0.625, 0.125, 0.3022], ["Ge", 0.875, 0.375, 0.3022], ["Ge", 0.625, 0.625, 0.3022], ["Ge", 0.875, 0.875, 0.3022], ["Ge", 0.0, 0.0, 0.2591], ["Ge", 0.25, 0.25, 0.2591], ["Ge", 0.0, 0.5, 0.2591], ["Ge", 0.25, 0.75, 0.2591], ["Ge", 0.5, 0.0, 0.2591], ["Ge", 0.75, 0.25, 0.2591], ["Ge", 0.5, 0.5, 0.2591], ["Ge", 0.75, 0.75, 0.2591], ["Ge", 0.125, 0.375, 0.2159], ["Ge", 0.375, 0.125, 0.2159], ["Ge", 0.125, 0.875, 0.2159], ["Ge", 0.375, 0.625, 0.2159], ["Ge", 0.625, 0.375, 0.2159], ["Ge", 0.875, 0.125, 0.2159], ["Ge", 0.625, 0.875, 0.2159], ["Ge", 0.875, 0.625, 0.2159], ["Ge", 0.0, 0.25, 0.1727], ["Ge", 0.25, 0.0, 0.1727], ["Ge", 0.0, 0.75, 0.1727], ["Ge", 0.25, 0.5, 0.1727], ["Ge", 0.5, 0.25, 0.1727], ["Ge", 0.75, 0.0, 0.1727], ["Ge", 0.5, 0.75, 0.1727], ["Ge", 0.75, 0.5, 0.1727], ["Ge", 0.125, 0.125, 0.1295], ["Ge", 0.375, 0.375, 0.1295], ["Ge", 0.125, 0.625, 0.1295], ["Ge", 0.375, 0.875, 0.1295], ["Ge", 0.625, 0.125, 0.1295], ["Ge", 0.875, 0.375, 0.1295], ["Ge", 0.625, 0.625, 0.1295], ["Ge", 0.875, 0.875, 0.1295], ["Ge", 0.0012, 0.9967, 0.09], ["Ge", 0.2433, 0.2559, 0.0847], ["Ge", 0.9993, 0.4994, 0.0846], ["Ge", 0.253, 0.7484, 0.0871], ["Ge", 0.4957, 0.0034, 0.0838], ["Ge", 0.7449, 0.2518, 0.0861], ["Ge", 0.5038, 0.4962, 0.0873], ["Ge", 0.7489, 0.7503, 0.085], ["Ge", 0.1173, 0.3771, 0.0375], ["Ge", 0.3657, 0.1326, 0.0401], ["Ge", 0.1252, 0.8759, 0.047], ["Ge", 0.3768, 0.6179, 0.0461], ["Ge", 0.6222, 0.3762, 0.0399], ["Ge", 0.8721, 0.1166, 0.0498], ["Ge", 0.6192, 0.873, 0.041], ["Ge", 0.874, 0.6224, 0.0409], ["Ge", 0.9822, 0.2345, 0.0037], ["Ge", 0.2059, 0.0288, 0.002], ["Ge", 0.002, 0.7573, 0.0025], ["Ge", 0.2712, 0.4892, 0.9987], ["Ge", 0.4784, 0.2702, 0.9966], ["Ge", 0.7785, 0.9738, 0.0045], ["Ge", 0.502, 0.7317, 0.0007], ["Ge", 0.7241, 0.5257, 0.997], ["O", 0.2342, 0.4954, 0.8784], ["O", 0.0865, 0.6062, 0.4513], ["Mg", 0.67, 0.1974, 0.8483], ["Mg", 0.963, 0.3036, 0.4998], ["O", 0.4079, 0.7675, 0.6436], ["Mg", 0.0247, 0.0384, 0.5399], ["Mg", 0.1292, 0.3429, 0.6742], ["O", 0.9859, 0.9732, 0.4745], ["Mg", 0.2902, 0.2383, 0.7502], ["Mg", 0.5952, 0.5781, 0.5307], ["O", 0.1125, 0.1549, 0.445], ["Mg", 0.6879, 0.9351, 0.7858], ["O", 0.2487, 0.9784, 0.6447], ["O", 0.1112, 0.9269, 0.8277], ["Mg", 0.9062, 0.2103, 0.6892], ["O", 0.7384, 0.7698, 0.907], ["O", 0.5702, 0.909, 0.5737], ["Mg", 0.3636, 0.4483, 0.9155], ["Mg", 0.8846, 0.9306, 0.7204], ["O", 0.691, 0.1055, 0.7993], ["O", 0.6048, 0.77, 0.774], ["Mg", 0.1989, 0.112, 0.6777], ["O", 0.644, 0.0192, 0.4711], ["Mg", 0.5675, 0.6916, 0.8263], ["Mg", 0.1602, 0.7963, 0.7873], ["O", 0.2705, 0.3087, 0.4788], ["O", 0.0295, 0.4353, 0.9256], ["O", 0.0867, 0.1256, 0.9837], ["Mg", 0.2813, 0.5503, 0.826], ["Mg", 0.4066, 0.9241, 0.666], ["O", 0.7968, 0.1244, 0.6493], ["O", 0.4292, 0.6164, 0.716], ["Mg", 0.3488, 0.8965, 0.8488], ["Mg", 0.0115, 0.5624, 0.8189], ["Mg", 0.6642, 0.7329, 0.5981], ["Mg", 0.4197, 0.7091, 0.9006], ["O", 0.4508, 0.1265, 0.5446], ["O", 0.4633, 0.9002, 0.7205], ["O", 0.9562, 0.4406, 0.5332], ["O", 0.7867, 0.886, 0.8347], ["O", 0.1088, 0.4212, 0.6188], ["Mg", 0.8546, 0.8759, 0.9298], ["Mg", 0.4785, 0.5088, 0.7616], ["O", 0.653, 0.7579, 0.659], ["Mg", 0.8134, 0.4882, 0.6535], ["O", 0.7579, 0.0122, 0.9538], ["Mg", 0.9087, 0.4231, 0.7438], ["Mg", 0.8053, 0.1516, 0.5358], ["O", 0.3735, 0.3786, 0.9765], ["Mg", 0.1025, 0.8636, 0.6407], ["Mg", 0.6605, 0.6156, 0.9172], ["O", 0.9846, 0.9401, 0.8998], ["Mg", 0.3664, 0.2113, 0.8296], ["O", 0.9678, 0.2015, 0.5474], ["O", 0.6101, 0.08, 0.8874], ["Mg", 0.059, 0.2851, 0.7891], ["O", 0.8115, 0.2223, 0.4816], ["O", 0.7153, 0.5969, 0.8359], ["Mg", 0.8258, 0.7209, 0.8564], ["O", 0.8404, 0.979, 0.5361], ["O", 0.7586, 0.4946, 0.9466], ["Mg", 0.0812, 0.0641, 0.9253], ["Mg", 0.4339, 0.7615, 0.7525], ["Mg", 0.2928, 0.6538, 0.658], ["Mg", 0.346, 0.4515, 0.6924], ["O", 0.8872, 0.8617, 0.9892], ["O", 0.2967, 0.8439, 0.5587], ["O", 0.8664, 0.2582, 0.9705], ["O", 0.8087, 0.8256, 0.6031], ["O", 0.4312, 0.9331, 0.4775], ["Mg", 0.2438, 0.7932, 0.9486], ["Mg", 0.1797, 0.498, 0.7466], ["O", 0.7905, 0.2641, 0.8876], ["Mg", 0.663, 0.3979, 0.7056], ["O", 0.9969, 0.6774, 0.8652], ["O", 0.3335, 0.0669, 0.864], ["Mg", 0.5776, 0.2104, 0.7702], ["O", 0.1615, 0.6158, 0.7906], ["O", 0.188, 0.5365, 0.6893], ["O", 0.8332, 0.3824, 0.6061], ["Mg", 0.9899, 0.3362, 0.5872], ["Mg", 0.2651, 0.4528, 0.5938], ["Mg", 0.4627, 0.2252, 0.6673], ["O", 0.0266, 0.3961, 0.8345], ["O", 0.5024, 0.5556, 0.9014], ["O", 0.2104, 0.2293, 0.8061], ["O", 0.8385, 0.7932, 0.4653], ["O", 0.259, 0.7774, 0.8895], ["Mg", 0.9243, 0.2618, 0.85], ["Mg", 0.5406, 0.996, 0.5226], ["O", 0.7541, 0.6394, 0.55], ["O", 0.5962, 0.3303, 0.8184], ["Mg", 0.9559, 0.0454, 0.6352], ["O", 0.4681, 0.519, 0.4867], ["O", 0.0748, 0.7301, 0.9565], ["Mg", 0.8712, 0.7654, 0.5546], ["Mg", 0.1237, 0.3593, 0.8821], ["O", 0.5883, 0.2438, 0.7106], ["O", 0.8309, 0.3651, 0.6957], ["Mg", 0.874, 0.3768, 0.9274], ["Mg", 0.3011, 0.1992, 0.5293], ["O", 0.9213, 0.6171, 0.6691], ["O", 0.0247, 0.7255, 0.5335], ["O", 0.4193, 0.7759, 0.9588], ["O", 0.8048, 0.7694, 0.7238], ["Mg", 0.8402, 0.1515, 0.7761], ["O", 0.1918, 0.8047, 0.4741], ["Mg", 0.6461, 0.9082, 0.8778], ["Mg", 0.3254, 0.4543, 0.5115], ["Mg", 0.7392, 0.6519, 0.7622], ["Mg", 0.7079, 0.1629, 0.9305], ["Mg", 0.7271, 0.4382, 0.8041], ["Mg", 0.2816, 0.92, 0.5062], ["O", 0.3794, 0.5067, 0.6363], ["O", 0.2582, 0.5711, 0.9546], ["O", 0.3523, 0.3477, 0.5561], ["O", 0.202, 0.0592, 0.5301], ["O", 0.3269, 0.8487, 0.7902], ["O", 0.5253, 0.64, 0.58], ["Mg", 0.8061, 0.9587, 0.4802], ["Mg", 0.939, 0.9731, 0.8412], ["O", 0.7152, 0.9838, 0.728], ["O", 0.9062, 0.5793, 0.7697], ["O", 0.5053, 0.8146, 0.8635], ["O", 0.2969, 0.2706, 0.6834], ["Mg", 0.3645, 0.9969, 0.7569], ["O", 0.4167, 0.3093, 0.8795], ["O", 0.8483, 0.3194, 0.7885], ["Mg", 0.0141, 0.7988, 0.4813], ["O", 0.6171, 0.6372, 0.9815], ["Mg", 0.528, 0.0855, 0.5976], ["O", 0.2191, 0.9658, 0.954], ["O", 0.0553, 0.9673, 0.5928], ["O", 0.9226, 0.3876, 0.4453], ["Mg", 0.5207, 0.2856, 0.5572], ["Mg", 0.1592, 0.1007, 0.8427], ["O", 0.9759, 0.1248, 0.8146], ["Mg", 0.657, 0.0898, 0.6873], ["Mg", 0.5363, 0.4666, 0.6093], ["Mg", 0.9588, 0.6986, 0.7286], ["O", 0.939, 0.0952, 0.7327], ["O", 0.5404, 0.2016, 0.9548], ["Mg", 0.1061, 0.5815, 0.9138], ["O", 0.5414, 0.2813, 0.6174], ["O", 0.424, 0.149, 0.7774], ["Mg", 0.0699, 0.5728, 0.6464], ["O", 0.2184, 0.5563, 0.5425], ["O", 0.6807, 0.1353, 0.5726], ["O", 0.5096, 0.061, 0.6544], ["Mg", 0.2251, 0.9853, 0.5855], ["O", 0.1547, 0.7059, 0.6239], ["O", 0.6374, 0.5001, 0.6572], ["Mg", 0.5279, 0.6441, 0.6655], ["O", 0.2202, 0.073, 0.7348], ["O", 0.0722, 0.3623, 0.7356], ["O", 0.0368, 0.8463, 0.7494], ["O", 0.4479, 0.5681, 0.8164], ["Mg", 0.1806, 0.7185, 0.5651], ["O", 0.6274, 0.4189, 0.5513], ["Mg", 0.4374, 0.7869, 0.5864], ["Mg", 0.0612, 0.5632, 0.5198], ["Mg", 0.0938, 0.8188, 0.8754], ["Mg", 0.6364, 0.8371, 0.7123], ["Mg", 0.7947, 0.4726, 0.5571], ["Mg", 0.0751, 0.0178, 0.7598], ["Mg", 0.7367, 0.9684, 0.5854], ["Mg", 0.7189, 0.2537, 0.6166], ["O", 0.0512, 0.1885, 0.6569], ["Mg", 0.5131, 0.4401, 0.8536], ["O", 0.3347, 0.4136, 0.7526], ["O", 0.6446, 0.6324, 0.455], ["O", 0.9562, 0.8993, 0.6678], ["O", 0.6524, 0.4992, 0.7535], ["Mg", 0.8308, 0.771, 0.6599], ["O", 0.0847, 0.191, 0.8876], ["Mg", 0.453, 0.1455, 0.9015]]}, "definitions": "The barrier for holes is the channel's valence edge less the insulator's, and that for electrons is the insulator's conduction edge less the channel's. By our own rule, the glass's valence edge passes over one filled level for every 20 anions, which in oxides usually puts it 0.2 to 0.7 eV under the highest, and with nitrogen can put it further. Its conduction edge passes over up to as many empty levels that are spread over fewer than ten atoms.", "run_times": ["r²SCAN and HSE06 on the channel's crystal in our DFT code (8 atoms): 44 s on 16 vCPUs (Intel Xeon).", "melt, quench and vibrations of the glass with PET-MAD, 6 runs (132 atoms): 2,167 to 2,276 s each on 4 vCPUs (AMD EPYC).", "r²SCAN relaxation of the glass in our DFT code, 6 runs (132 atoms): 111 to 925 s each on 16 vCPUs (AMD EPYC, Intel Xeon).", "levels of the glass in our DFT code, once with HSE06 and twice with dielectric-dependent PBE0, 6 runs (132 atoms): 323 to 548 s each on 16 vCPUs (AMD EPYC).", "melt and quench of the insulator on the channel with PET-MAD, 10 runs (264 atoms): 1,335 to 1,858 s each on 16 vCPUs (AMD EPYC).", "r²SCAN relaxation of the stack in our DFT code, 10 runs (264 atoms): 199 to 702 s each on 16 vCPUs (AMD EPYC, Intel Xeon)."]}